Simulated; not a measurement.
{"formula": "Y11Co4In9", "space_group": "Cmmm", "property": "magnetic ground state among collinear orders", "method": {"name": "r²SCAN", "program": "dft", "known_error": "On metals of V to Ni other than oxides and halides in our tests, it told rightly whether a magnet has a net moment or is an antiferromagnet in 82 of 96, made strong magnets' net moments 14% too large on average, and gave moments to 13 of 22 that have no magnetic order. Its competing phases and elements may have used any of our builds. Put on one zero, their energies agreed within 0.13 meV per atom in nine of ten, but about one magnetic run in fifty ended in another state."}, "notes": ["The moments are spins alone, and a site's is that within a sphere whose radius is about 0.4 of its atom's shortest bond.", "A label such as Y2 counts that element's sites, in the structure's order.", "The polarisation is averaged over about 0.1 eV.", "Moments that are too large can reverse the polarisation's sign, as they do in iron.", "r²SCAN puts the magnetic metals Cr, Fe and Co too low in energy beside many of their compounds, so one that has been made can seem unstable, most of all where that element is among its competing phases.", "In our tests r²SCAN made most magnetic metals' net moments too large, a few by over half. A weak moment can be several times too large, and even a large one may not be real."], "caution": "Some of these results are doubtful; see the notes after them.", "values": {"magnetic_order": "ferromagnetic", "kind_of_order_is_decided_in_this_method": false, "net_moment_μB_per_formula_unit": 3.59, "magnetisation_T": 0.073, "site_moments_μB": {"Y2": -0.1, "Y3": -0.12, "Y4": -0.11, "Y5": -0.11, "Co": 1.57}, "spin_polarisation_at_fermi_level_percent": 6, "list_of_orders": [{"order": "parallel spins", "energy_meV_per_magnetic_atom": 0}, {"order": "spins opposed in none of the Co–Co pairs at 3.71 Å, none at 4.15 Å and half at 7.28 Å", "energy_meV_per_magnetic_atom": 1.1}, {"order": "spins opposed in none of the Co–Co pairs at 3.71 Å, none at 4.15 Å and all at 7.28 Å", "energy_meV_per_magnetic_atom": 2.2}, {"order": "spins opposed in half of the Co–Co pairs at 3.71 Å, none at 4.15 Å and none at 7.28 Å", "energy_meV_per_magnetic_atom": 40}, {"order": "spins opposed in all of the Co–Co pairs at 3.71 Å, none at 4.15 Å and none at 7.28 Å", "energy_meV_per_magnetic_atom": 78}]}, "structure": {"cell": {"a": 14.357, "b": 21.543, "c": 3.713}, "sites": [["Y", "2a", 0, 0, 0], ["Y", "4g", 0.3051, 0, 0], ["Y", "4i", 0, 0.1614, 0], ["Y", "4i", 0, 0.3688, 0], ["Y", "8p", 0.2496, 0.1676, 0], ["Co", "8q", 0.1443, 0.4037, 0.5], ["In", "2c", 0.5, 0, 0.5], ["In", "8q", 0.107, 0.2617, 0.5], ["In", "8q", 0.1464, 0.0719, 0.5]], "relaxed_in": "r²SCAN", "starting_structure": "a calculated one from the Alexandria database"}, "ground_state": {"method": "r²SCAN", "program": "dft", "energy_above_hull_meV_per_atom": 12}, "notes_on_the_results": {"notes": ["By their coarse meshes of k-points, the list's energies can be several meV off.", "The magnetic order is undecided, since the lowest states are too close to rank with confidence. One of them has opposed spins and no net moment, and the values are for another.", "This is the lowest state found from 19 collinear starts. The list's distances and energies, per Co, are from rougher runs with fewer k-points, on the structure relaxed from parallel spins. With the full k-points, and relaxed only where that promised a gain, the best other state lies 1.0 meV per Co higher. The list leaves out further states, from +56 up."]}}